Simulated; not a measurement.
{"formula": "Dy4CrGa12", "space_group": "Im-3m", "property": "relaxed structure and formation energy", "method": {"name": "r²SCAN", "program": "our DFT code", "known_error": "On magnetic metals in our tests, it missed measured formation enthalpies by 0.08 eV per atom and volumes by 2% on average. Its competing phases and elements may have used one too. Put on one zero, their energies agreed within 0.13 meV per atom in nine of ten, but about one magnetic run in fifty ended in another state."}, "notes": ["A learned potential took the relaxation's first steps, and DFT finished it. No distortion of lower symmetry was looked for, except any that an order of spins or orbitals brings, so the crystal may be unstable against one.", "The hull is built from a list of measured and predicted phases of these elements, in the same method. Most of those were relaxed by a learned potential and then loosely by DFT, which in a few left the potential's cell as it was.", "The states at the Fermi level are averaged over about 0.1 eV.", "A label such as Ga1 counts that element's sites, in the structure's order.", "Our list of phases has no other structure of this formula, so none was compared.", "Dy is calculated as trivalent, with its 4f electrons held in the core, so their moment and levels are left out. Its PAW file is pslibrary's, regenerated with an added f projector that was set by agreement with VASP.", "Holding 4f in the core leaves false steps in formation energy from one lanthanide to the next. The energy above the hull mostly cancels these steps. r²SCAN puts the magnetic metals Cr, Fe and Co too low in energy beside many of their compounds, so one that has been made can seem unstable, most of all where that element is among its competing phases. In our tests, the formation energies of CoSb, Co₂P, Zr₂Co, HfCo₂, FeGe, FeSi and Cr₃Si lay about 0.1 to 0.2 eV per atom above measured ones, but those of Pt's alloys with Cr or Fe (CrPt₃, FePt, FePt₃ and Fe₃Pt) lay about as far below. A frozen 4f shell overstates the lanthanides' contraction. In our r²SCAN tests against measured cells, insulators' volumes were typically 2% too large with Pr or Nd and 1 to 2% too small with Dy to Tm, against 0.5% too large with Y, La or Lu.", "r²SCAN can give a metal moments that are too large, or that the real one lacks, and can choose the wrong order."], "caution": "Some of these results are doubtful; see the notes after them.", "structure": {"cell": {"a": 8.586}, "sites": [["Dy", "8c", 0.25, 0.25, 0.25], ["Cr", "2a", 0, 0, 0], ["Ga", "12d", 0.25, 0, 0.5], ["Ga", "12e", 0.2991, 0, 0]], "relaxed_in": "r²SCAN", "before_relaxation": {"source": "a measured one from the Crystallography Open Database", "space_group": "Im-3m", "cell": {"a": 8.572}, "sites": [["Dy", "8c", 0.25, 0.25, 0.25], ["Cr", "2a", 0, 0, 0], ["Ga", "12d", 0.25, 0, 0.5], ["Ga", "12e", 0.2895, 0, 0]]}}, "values": {"formation_energy_eV_per_atom": -0.555, "energy_above_hull_meV_per_atom": 19, "band_gap_eV": 0.0, "states_at_fermi_level_per_eV_per_atom": 0.31, "unenhanced_sommerfeld_coefficient_mJ_per_K2_per_mol_of_atoms": 0.72, "density_g_per_cm3": 8.07, "volume_Å3_per_atom": 18.61, "magnetic_order_without_4f_moments": "ferromagnetic", "kind_of_order_is_decided_in_this_method": false, "net_moment_without_4f_moments_μB_per_formula_unit": 3.13, "dimensions_of_bonding": 3, "is_polar": false, "nearest_neighbours_Å": {"Cr–Ga": 2.57, "Ga–Ga": 2.75, "Dy–Ga": 3.04}, "neighbours": {"Dy": "12 Ga (6 at 3.04 and 6 at 3.06 Å) [cuboctahedron]", "Cr": "6 Ga at 2.57 Å [octahedron]", "Ga1": "8 Ga (4 at 2.75 and 4 at 3.04 Å) and 4 Dy at 3.04 Å [cuboctahedron]", "Ga2": "1 Cr at 2.57 Å, 4 Ga at 2.75 Å and 4 Dy at 3.06 Å"}, "shortest_distances_of_other_pairs_Å": {"Dy–Cr": 3.72}, "lowest_mixture_of_other_formulas": [{"formula": "DyGa2", "space_group": "P6/mmm", "share_of_atoms": 0.706, "formation_energy_eV_per_atom": -0.769, "structure_is_from": "the Materials Project"}, {"formula": "CrGa4", "space_group": "Im-3m", "share_of_atoms": 0.294, "formation_energy_eV_per_atom": -0.105, "structure_is_from": "the Materials Project"}], "energy_above_that_mixture_meV_per_atom": 19}, "measured": ["Measured at 295 K: a = 8.572 Å (Slater et al., Journal of Solid State Chemistry, 2012; COD 1562897). The relaxed volume is 0.5% larger. In the measured cell, the relaxed fractional coordinates put every atom within 0.09 Å of its measured place. One Cr atom's 6 nearest Ga in the measured crystal lie at a mean of 2.48 Å, and in the relaxed one the same atoms lie at a mean of 2.57 Å. Either the calculation or the measurement may be at fault, since published coordinates are often much less sure than the cell.", "Measured: volume 18.53 Å³/atom (295 K, diffraction)."], "notes_on_the_results": {"notes": ["The formation energy is relative to hcp Dy (taken without spin, though weak 5d moments would lower it by about 20 meV per atom), antiferromagnetic bcc Cr and α-Ga.", "The magnetic order is undecided, since the lowest states are too close to rank with confidence."]}, "run_times": {"relaxation_and_ground_state": ["The learned potential PET-OMat, first guess at the structure, which DFT may not use (17 atoms): 10 s on 4 vCPUs (AMD EPYC).", "Our DFT code, r²SCAN single point, 4 runs (17 atoms, spin-polarised): from 10 s (3×3×3 k-mesh) to 19 s (128 k-points, light settings) on 4 vCPUs (AMD EPYC), summing to 61 s.", "Our DFT code, r²SCAN single point, 6 runs (spin-polarised): from 13 s (17 atoms, 7×7×7 k-mesh) to 73 s (68 atoms, 32 k-points, light settings) on 16 vCPUs (AMD EPYC), summing to 3.6 min.", "Our DFT code, r²SCAN relaxation, 4 runs (spin-polarised): from 17 s (17 atoms, 5×5×5 k-mesh, 6 steps) to 3.2 min (68 atoms, 30 k-points, 5 steps) on 16 vCPUs (AMD EPYC), summing to 6.9 min.", "Our DFT code, r²SCAN single point with band energies (17 atoms, 256 k-points, bands at 47 k-points, spin-polarised): 20 s on 16 vCPUs (AMD EPYC).", "Together these used 3.0 vCPU-hours."]}}